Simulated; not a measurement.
{"formula": "K2LiVBr6", "space_group": "C2/m", "property": "magnetic ordering temperature, exchange couplings and magnons", "method": {"name": "r²SCAN+U+rVV10 (U = 1 eV on V) fit to collinear orders' energies, with a classical Monte Carlo", "program": "The DFT code and UppASD 6.0.2", "known_error": "On oxides and fluorides with a U it was mostly too low, and came within a quarter of the measured ordering temperature for 7 of 9 in our first test but only 1 of 11 in a second, where it gave 0.1 to 2 times the measured one, and it was far too high for a ferromagnetic iodide."}, "notes": ["The couplings are from the energies of collinear orders, with the relaxed crystal held. 12 runs were made, in cells of up to 40 atoms. The k-meshes have 10 to 24 points.", "The magnons are from linear spin-wave theory without anisotropy.", "The Curie–Weiss temperature is much rougher than an ordering temperature, and can have the wrong sign where couplings compete.", "A coupling's neighbours are the number of such pairs that an atom of its first site has, on average.", "With the same couplings, quantum spins S would have mean-field and Curie–Weiss temperatures (S + 1)/S times as large as these classical ones.", "With a U the couplings and magnons may still be too strong. Classical spins order too low, which can hide that in the temperature.", "The remaining notes are on the crystal's structure and ground state.", "In our tests on five chlorides and bromides, the gap in r²SCAN with a U was up to 1.5 eV too narrow.", "r²SCAN+U+rVV10 can choose the wrong magnetic order, or give one to a crystal that really has none.", "With a U, an order of the d orbitals can distort a crystal far more than it really does."], "structure": {"cell": {"a": 12.354, "b": 7.257, "c": 6.465, "beta": 100.97}, "sites": [["K", "4i", 0.3319, 0, 0.2686], ["Li", "2a", 0, 0, 0], ["V", "2c", 0, 0, 0.5], ["Br", "4i", 0.1684, 0, 0.8029], ["Br", "8j", 0.0854, 0.2453, 0.3004]], "relaxed_in": "r²SCAN+U+rVV10 (U = 1 eV on V)", "starting_structure": "a calculated one, made by putting other elements into a structure from the Materials Project or the Crystallography Open Database and relaxing it with the learned potential PET-OMat"}, "values": {"neel_temperature_K": null, "mean_field_temperature_K": 6.0, "curie_weiss_temperature_K": -2.6, "model_keeps_the_order": true, "magnon_bandwidth_meV": 2.3, "fastest_magnon_speed_km_per_s": 1.1, "slowest_magnon_speed_km_per_s": 0.08, "mean_spins_with_what_they_induce_μB": {"V": 2.0}, "chief_couplings": [{"pair": "V–V", "distance_Å": 6.47, "neighbours": 2, "spins": "opposed", "J_meV": -0.56}, {"pair": "V–V", "distance_Å": 7.16, "neighbours": 4, "spins": "parallel", "J_meV": 0.14}, {"pair": "V–V", "distance_Å": 7.26, "neighbours": 2, "spins": "parallel", "J_meV": -0.07}]}, "ground_state": {"method": "r²SCAN+U+rVV10", "program": "dft", "energy_above_hull_meV_per_atom": 0, "magnetic_order": "antiferromagnetic"}, "notes_on_the_results": {"notes": ["They are fitted to E = −Σ J e·e over pairs of unit vectors, so a positive J favours parallel spins. There are 4 couplings, out to 8.8 Å, which take in those of longer bonds. Of the couplings, 1 is too small to tell from none, and taken as none. The fit misses the energies by 0.00 meV per spin, where those energies span 1.7 meV per spin.", "All of one atom's couplings add up to: V +1.55 meV. In such a sum each counts as positive where it favours this order. In the model, parallel spins lie 1.1 meV per spin above this order, with the structure held.", "In the model this order is stable against every small turn, so no spiral, canting or other order lies lower.", "In a classical Monte Carlo (UppASD) it orders at 3.2 K, against 6.0 K in mean field. In one direction the order has next to no stiffness, so the Monte Carlo's figure depends much on the shape of the sample that was simulated, and isn't given as a value.", "The remaining notes are on the crystal's structure and ground state.", "The crystal's relaxation began in space group P-3m1 with 10 atoms in the primitive cell, and didn't keep that symmetry."]}, "run_times": {"this_property": ["r²SCAN+U+rVV10 single point, 12 runs (spin-polarised): from 10 s (20 atoms, 24 k-points) to 49 s (40 atoms, 12 k-points) on 16 vCPUs (Intel Xeon), summing to 6.5 min.", "UppASD, classical Heisenberg Monte Carlo temperature scan with the model's ground state and spin waves (2 spins and 8 couplings per cell, supercells of some thousands of spins): 15 s on 16 vCPUs (Intel Xeon).", "Together these used 1.8 vCPU-hours."]}}